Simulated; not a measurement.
{"formula": "BiPtTe", "space_group": "P2_13", "property": "surface energy and work function", "of": {"face": "(1 1 0)", "termination": "half a plane of Te, with BiPt2Te at 1.16 Å beneath it as cut"}, "method": {"name": "r²SCAN+rVV10 on a slab", "program": "dft", "known_error": "In our r²SCAN tests, work functions were 0.2 eV too low on average and up to 0.7 (37 faces of 16 crystals), and five elements' mean surface energies within 21% of measurement; compounds' are untested."}, "notes": ["The surface stress is rough: in our test on one face of a metal, it went from 0.8 to 1.9 N/m with the mesh and the thickness.", "The cut leaves half of one plane on each side, and a face that ends in a whole plane can have very different values.", "The cut breaks 6.3 Pt–Te (2.74 Å), 3.2 Bi–Pt (2.79 Å) and 3.2 Bi–Te (2.99 Å) bonds per nm², besides 11.1 Bi–Te (3.69 to 3.74 Å) contacts, for the two new faces together.", "The slab is bare and stoichiometric. A learned potential (PET-OMat) chose its cut and starting positions, from which r²SCAN+rVV10 relaxed it. A reconstruction may have been missed, and no other thickness was tried.", "The values leave out spin–orbit coupling."], "structure": {"cell": {"a": 6.69}, "sites": [["Bi", "4a", 0.3688, 0.3688, 0.3688], ["Pt", "4a", 0.0043, 0.0043, 0.0043], ["Te", "4a", 0.6268, 0.6268, 0.6268]], "relaxed_in": "r²SCAN+rVV10", "starting_structure": "a calculated one from the Materials Project", "slab": {"atoms": 36, "thickness_A": 14.2, "surface_cell": {"a": 6.69, "b": 9.46, "gamma": 90.0}}}, "values": {"surface_energy_J_per_m2": 0.81, "work_function_eV": 4.83, "tensile_surface_stress_averaged_over_directions_N_per_m": 1.8, "outer_atoms_move_out_from_slab_middle_A": {"Te": -0.11}}, "ground_state": {"method": "r²SCAN+rVV10", "program": "dft", "energy_above_hull_meV_per_atom": 0, "magnetic_order": "none"}, "notes_on_the_results": {"notes": ["Another cut of this face gives 0.81 J/m².", "The remaining notes are on the crystal's structure and ground state.", "An estimate puts this formula's other structure higher. It rests on a stored DFT result in the DFT code's r²SCAN, shifted by a fit to the scale of the DFT code's r²SCAN+rVV10. Only the shift depends on a structure that a learned potential relaxed."]}, "run_times": {"this_property": ["The learned potential PET-OMat, first guess at the structure, which DFT may not use (12 atoms): 12 s on 4 vCPUs (AMD EPYC).", "The learned potential PET-OMat, screening and relaxations of candidate slabs, 3 runs (at most 112 atoms): from 74 s (1 face) to 3.6 min (7 faces) on 16 vCPUs (AMD EPYC), summing to 6.2 min.", "r²SCAN+rVV10 relaxation in a fixed cell, 5 runs (cell with vacuum): from 62 s (24 atoms, 36 k-points, 5 steps) to 17 min (96 atoms, 12 k-points, 17 steps) on 16 vCPUs (AMD EPYC), summing to 24 min.", "r²SCAN+rVV10 single point, 9 runs: from 32 s (12 atoms, 810 k-points) to 6.6 min (96 atoms, 18 k-points, cell with vacuum) on 16 vCPUs (AMD EPYC), summing to 18 min.", "Together these used 13 vCPU-hours.", "These runs were for 5 cuts of its faces together."]}}